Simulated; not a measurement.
{"formula": "BaMnSe3", "space_group": "P2_1/m", "property": "plasma frequency and Fermi velocity", "method": {"name": "r²SCAN+rVV10", "program": "The DFT code and BoltzTraP2 26.3.1", "known_error": "In our tests on 28 metals, its plasma frequencies missed the measured ones by 13% in the median and were mostly too high, most of all in the magnets Fe and FeSn, at 1.7 and 2.6 times the measured."}, "notes": ["BoltzTraP2 interpolated the bands from 1665 irreducible k-points. The sums over the Fermi surface are at 300 K, without spin–orbit coupling. The plasma frequency is Drude's, unscreened. All electrons are taken to have one mean free path λ, which isn't calculated. Correlations that make electrons heavier are left out.", "These are the figures of the magnetic order that is given, and can change much with that order.", "The remaining notes are on the crystal's structure and ground state.", "Without a U, r²SCAN+rVV10 can turn an insulating sulfide or selenide with moments into a metal, as r²SCAN did GaV₄S₈ in our tests, though most such metals had no gap in HSE06 either.", "r²SCAN+rVV10 can give a metal moments that are too large, or that the real one lacks, and can choose the wrong order."], "caution": "Some of these results are doubtful; see the notes after them.", "structure": {"cell": {"a": 5.998, "b": 6.618, "c": 6.511, "beta": 93.57}, "sites": [["Ba", "2e", 0.2239, 0.25, 0.3682], ["Mn", "2e", 0.5499, 0.25, 0.9159], ["Se", "2e", 0.7291, 0.25, 0.598], ["Se", "4f", 0.2489, 0.0038, 0.8787]], "relaxed_in": "r²SCAN+rVV10", "starting_structure": "a calculated one from the Alexandria database"}, "values": {"plasma_frequency_eV": 1.33, "rms_fermi_velocity_1e5_m_per_s": 2.42, "resistivity_times_mean_free_path_1e-16_ohm_m2": 73.4, "lowest_plasma_frequency_eV": 1.21, "highest_plasma_frequency_eV": 1.45, "resistivity_times_mean_free_path_along_best_axis_1e-16_ohm_m2": 60.5, "resistivity_times_mean_free_path_along_worst_axis_1e-16_ohm_m2": 87.8, "spin_polarisation_of_current_percent": 100}, "ground_state": {"method": "r²SCAN+rVV10", "program": "dft", "energy_above_hull_meV_per_atom": 81, "magnetic_order": "ferromagnetic"}, "notes_on_the_results": {"notes": ["The plasma frequency is 1.45 eV at 12° from [101], 1.31 along b and 1.21 at 7° from [10−1], with a root mean square of 1.33.", "The resistivity times λ is 60.5 × 10⁻¹⁶ Ω m² along [101], 77.3 along b and 87.8 at 4° from [10−1], with a harmonic mean of 73.4.", "The mean plasma frequency is 1.33 eV for the majority spin and 0.03 eV for the minority spin, which add in squares. In these sums the two spins have 0.30 and 0.00 states per eV and atom. With one relaxation time, the current's spin polarisation is 100%, in favour of the majority spin.", "In this method it has few carriers, whose number rests on a slight overlap of the bands, so these figures are only rough.", "The remaining notes are on the crystal's structure and ground state.", "Another structure of this formula, one from Alexandria in space group C2/m, lies 55 meV per atom below the crystal."]}, "run_times": {"this_property": ["r²SCAN+rVV10 single point with band energies, 9 runs (10 atoms, 400 k-points, spin-polarised): from 54 s (bands at 320 k-points) to 2.2 min (bands at 555 k-points) on 16 vCPUs (Intel Xeon), summing to 13 min.", "BoltzTraP2, band interpolation and Boltzmann transport, 4 runs (10 atoms, 7 bands): from 2 s (87 irreducible k-points) to 11 s (1,665 irreducible k-points) on 4 vCPUs (AMD EPYC), summing to 20 s.", "Together these used 3.4 vCPU-hours."]}}